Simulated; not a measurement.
{"formula": "Mo2CoNi", "space_group": "Pmmm", "property": "orbital make-up of the electronic states", "method": {"name": "r²SCAN, with Löwdin's projections of the states", "program": "our DFT code", "known_error": "In our tests on 61 crystals, our DFT code and VASP agreed within 0.05 eV on a centre and 1 point on a share nine times in ten, but another choice of orbitals often changes a share by 10 to 60% of itself, and typically moves a centre by 0.1 eV, or by 0.3 for an early metal's d and 0.7 for a metal's p."}, "notes": ["Our DFT code projects the states on free atoms' orbitals, made orthogonal by Löwdin's method, and our own script averages over energy, so counts and shares are approximate.", "A shell's centre is the mean energy of the middle 80% of its filled states, over all its element's atoms, and its marks are the means around their 10% and 90% points. Its count includes its share of the bonds, so a formally empty shell has one too.", "Energies are from the Fermi level, and states are counted down to −12 eV, or −17 for Mo 4d. A shell may have gaps between its marks, so its centre is a mean and needn't be a level. Weight in a distant band can pull a mark far out, and the centre too.", "Densities of states are of both spins, and are converged to about 5%, except beside narrow peaks and in dips. Those at the Fermi level are averaged over about 0.1 eV, so beside a steep edge they take in its tail.", "The rest of the states lies in shells that aren't named, such as most elements' outer s, or in no orbital, as between the atoms. Most metals' empty p shells aren't projected on, so their neighbours' counts and shares take in part of that weight.", "The remaining notes are on the crystal's structure and ground state.", "r²SCAN puts the magnetic metals Cr, Fe and Co too low in energy beside many of their compounds, so one that has been made can seem unstable, most of all where that element is among its competing phases.", "r²SCAN can give a metal moments that are too large, or that the real one lacks, and can choose the wrong order."], "values": {"filled_shells": {"Mo 4d": {"electrons_per_atom": 5.3, "centre_eV": -2.96, "lower_mark_eV": -5.1, "upper_mark_eV": -0.7}, "Co 3d": {"electrons_per_atom": 7.7, "centre_eV": -2.54, "lower_mark_eV": -4.4, "upper_mark_eV": -0.9}, "Ni 3d": {"electrons_per_atom": 8.8, "centre_eV": -2.27, "lower_mark_eV": -4.0, "upper_mark_eV": -0.9}}, "states_at_the_fermi_level_per_eV_per_atom": 0.71, "mean_states_per_eV_per_atom_in_ranges_from_the_fermi_level": {"−1.5 to 0 eV": 1.1, "−0.3 to 0 eV": 0.75, "0 to 0.3 eV": 0.74, "0 to 1.5 eV": 0.84}, "shares_at_the_fermi_level_percent": {"Mo 4d": 45, "Ni 3d": 29, "Co 3d": 17, "the rest": 9}, "states_at_the_fermi_level_per_eV_per_atom_of_its_element": {"Mo 4d": 0.63, "Co 3d": 0.49, "Ni 3d": 0.81}}, "structure": {"cell": {"a": 2.646, "b": 3.691, "c": 5.316}, "sites": [["Mo", "2q", 0, 0, 0.2469], ["Co", "1f", 0.5, 0.5, 0], ["Ni", "1h", 0.5, 0.5, 0.5]], "relaxed_in": "r²SCAN", "starting_structure": "a calculated one from the Alexandria database"}, "ground_state": {"method": "r²SCAN", "program": "our DFT code", "energy_above_hull_meV_per_atom": 99, "magnetic_order": "antiferromagnetic"}, "notes_on_the_results": {"notes": ["Within 1.5 eV of the Fermi level the density of states, per eV and atom and averaged over about 0.1 eV, is highest (2.02) at the lower end of that range. Within 1.5 eV of the Fermi level it is lowest (0.58) at +0.60 eV."]}, "run_times": {"this_property": ["Our DFT code, r²SCAN single point with density of states (8 atoms, 448 k-points, 2,925-point k-mesh for the density of states, spin-polarised): 26 s on 16 vCPUs (Intel Xeon)."]}}